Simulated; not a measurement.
{"formula": "HfRh", "space_group": "Pm-3m", "property": "relaxed structure and ground state", "method": {"name": "PBEsol", "program": "dft", "in_general": "The crystal is relaxed with density functional theory in a plane-wave PAW code, using PBEsol, a GGA functional, with spin. DFT starts from a learned potential's guess (PET-MAD or PET-OMat) where that lies near the starting structure, and from the starting structure too where the guess goes far. A few collinear magnetic orders are tried wherever a moment survives, and the relaxation keeps the starting symmetry unless such an order lowers it. All this is at 0 K, for perfectly ordered crystals, without zero-point energy, spin–orbit coupling, a Hubbard U or long-range dispersion forces."}, "values": {"volume_Å3_per_atom": 16.89, "density_g_per_cm3": 13.84, "formation_energy_eV_per_atom": -0.818, "band_gap_eV": 0.0, "magnetic_order": "none"}, "structure": {"cell": {"a": 3.232}, "sites": [["Hf", "1a", 0, 0, 0], ["Rh", "1b", 0.5, 0.5, 0.5]], "relaxed_in": "PBEsol", "starting_structure": "a measured one from the Crystallography Open Database", "before_relaxation": {"space_group": "Pm-3m", "cell": {"a": 3.227}, "sites": [["Hf", "1a", 0, 0, 0], ["Rh", "1b", 0.5, 0.5, 0.5]]}}, "measured": ["Measured at an unlisted temperature: a = 3.227 Å (Zeitschrift für Metallkunde 55, 704, 1964; COD 1522742). The relaxed volume is 0.5% larger."], "notes_on_the_results": {"notes": ["Relaxed HfRh: space group Pm-3m, 2 atoms in the primitive cell, 16.89 Å³ per atom, 13.84 g/cm³", "Neighbours: Hf has 8 Rh at 2.80 Å and 6 Hf at 3.23 Å. Rh has 8 Hf at 2.80 Å and 6 Rh at 3.23 Å.", "Formation energy: −0.818 eV per atom, from hcp Hf (space group P6_3/mmc) and fcc Rh (space group Fm-3m).", "Magnetism: no moments. No lower state came from starting with parallel or opposed spins.", "Band gap (PBEsol): none, so it is a metal. The density of states at the Fermi level, averaged over about 0.1 eV, is 0.91 per eV per atom."]}, "run_times": {"this_calculation": ["PBEsol single point, 13 runs: from 1 s (2 atoms, 256 k-points, spin-polarised) to 19 s (4 atoms, 1,024 k-points, spin-polarised, light settings) on 4 vCPUs, summing to 71 s.", "PBEsol relaxation, 2 runs (2 atoms): 5 s (2,916 k-points, 5 steps) and 7 s (6,912 k-points, 4 steps) on 4 vCPUs (AMD EPYC).", "PBEsol single point with band energies (2 atoms, 1,372 k-points, bands at 231 k-points): 3 s on 4 vCPUs (Intel Xeon).", "Together these used 5.7 vCPU-minutes."]}}